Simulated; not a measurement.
{"formula": "ScP2O7", "space_group": "P2_1", "property": "effective masses", "method": {"name": "r²SCAN without spin–orbit coupling or phonons, as the bare bands' conductivity masses, averaged over each edge's carriers at 300 K", "program": "The DFT code and BoltzTraP2 26.3.1"}, "notes": ["A carrier's mass is the harmonic mean over directions.", "The distance to the next band is the least at one k-point, among the states within 0.1 eV of the edge.", "A density-of-states mass is that of one band with both spins which would hold as many carriers.", "The moments are held in their order, which a real crystal may have lost at 300 K. Another order, even of nearly the same energy, can halve or double a heavy mass.", "Coordinates of k are in the reciprocal axes of the conventional cell.", "The remaining notes are on the crystal's structure and ground state.", "By the formula's charges, its anions' p bands have holes, which r²SCAN tends to spread too far. A real crystal would probably trap those, on single anions or between two, and so have a wider gap.", "r²SCAN can choose the wrong magnetic order, or give one to a crystal that really has none."], "caution": "Some of these results are doubtful; see the notes after them.", "structure": {"cell": {"a": 5.149, "b": 8.455, "c": 7.113, "beta": 105.36}, "sites": [["Sc", "2a", 0.2061, 0, 0.231], ["P", "2a", 0.262, 0.2606, 0.6169], ["P", "2a", 0.3838, 0.6838, 0.0068], ["O", "2a", -0.0317, 0.8274, 0.3111], ["O", "2a", 0.1631, 0.1606, 0.438], ["O", "2a", 0.1534, 0.5658, 0.9671], ["O", "2a", 0.281, 0.8503, 0.0133], ["O", "2a", 0.4294, 0.1419, 0.7808], ["O", "2a", 0.4492, 0.3935, 0.5932], ["O", "2a", 0.4498, 0.1624, 0.1375]], "relaxed_in": "r²SCAN", "starting_structure": "a calculated one from the Materials Project"}, "values": {"electron_mass_mₑ": 10, "electron_masses_by_direction_mₑ": {"at 5° from a": 4.7, "along b": 19, "at 5° from the normal to the ab plane": 40}, "electron_density_of_states_mass_mₑ": 9.1, "effective_density_of_conduction_states_at_300_K_per_cm3": 6.8e+20, "conduction_bottom_at": "zone-boundary point k = (0.5, 0, 0)", "distance_to_the_next_conduction_band_of_its_spin_eV": 0.0, "distance_to_the_conduction_bottom_of_the_other_spin_eV": "over 5", "hole_mass_mₑ": 5.3, "hole_masses_by_direction_mₑ": {"at 4° from a": 2.6, "along b": 6.5, "at 4° from the normal to the ab plane": 32}, "hole_density_of_states_mass_mₑ": 3.7, "effective_density_of_valence_states_at_300_K_per_cm3": 1.8e+20, "valence_top_at": "Γ", "distance_to_the_next_valence_band_of_its_spin_eV": 0.0, "distance_to_the_valence_top_of_the_other_spin_eV": 0.44}, "ground_state": {"method": "r²SCAN", "program": "dft", "energy_above_hull_meV_per_atom": 125, "magnetic_order": "ferromagnetic", "kind_of_order_is_decided_in_this_method": false}, "notes_on_the_results": {"notes": ["Electrons, whose edge lies at the zone-boundary point k = (0.5, 0, 0): 4.71 mₑ at 5° from a, 19.0 along b and 39.5 at 5° from the normal to the ab plane, with a harmonic mean of 10.3. Their density-of-states mass, that of one band with both spins which would hold as many carriers as all their valleys do, is 9.06 mₑ. At the edge's own wavevector, the next band of its spin lies 0.04 eV higher. Among the states within 0.1 eV of the edge, that vertical distance falls to zero. The other spin's edge lies about 5.49 eV higher.", "The gap of these bands, 0.12 eV, is well under HSE06's, 0.36, so their edges may be other states than the real ones, or have other shapes.", "The remaining notes are on the crystal's structure and ground state.", "The crystal's relaxation moved far from the starting structure.", "The magnetic order is undecided, since the lowest states are too close to rank with confidence."], "on_the_method": {"known_error": "We have no test on magnets or on bands as narrow as its electrons' and holes', whose masses depend strongly on the functional, and whose real carriers often hop as small polarons."}}, "run_times": {"this_property": ["r²SCAN single point with band energies, 5 runs (20 atoms, 120 k-points, spin-polarised): from 39 s (bands at 65 k-points) to 63 s (bands at 320 k-points) on 16 vCPUs (AMD EPYC), summing to 4.2 min.", "BoltzTraP2, band interpolation and Boltzmann transport (20 atoms, 8 bands, 436 irreducible k-points): 5 s on 4 vCPUs (Intel Xeon).", "Together these used 68 vCPU-minutes."]}}